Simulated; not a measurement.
{"property": "energy of a planar fault", "host": "AlAs", "host_structure": "zinc-blende", "fault": "antiphase boundary on (1 1 0)", "condition": "+3% of normal strain", "series": ["The antiphase boundary on (1 1 0) in zinc-blende AlAs, by normal strain"], "definition": "The energy is the excess over the perfect crystal, for each unit of the fault's area. The two elements change places across the boundary, so that as built like atoms bond, as many of each. As it relaxed, its two sides moved 0.5 Å sideways from the ideal structure's. The strain lies along the normal, with the plane's lattice held, and the crystal free to shear. Every functional's energy is at r²SCAN's constant normal stress, and counts the work done against that, which is most of the strain's effect, so their agreement on it says little.", "method": "r²SCAN, with plane waves and PAW, in a periodic cell of 60 atoms with no vacuum, and two boundaries in its 62 Å. Its structure was searched for in the unstrained neutral crystal. The learned potential PET-MAD relaxed 4 shaken starts, and 4 in cells doubled in the plane. r²SCAN relaxed the ideal structure, the potential's lowest and a shake of the best, with the atoms and the cell's third vector free. No atom was added or removed. The best was then shaken and relaxed again with the normal strain, so a quite different form that this favours would be missed. The plane waves faded out smoothly about a cutoff of 390 eV, with Gaussian smearing of 0.01 eV, and energies are taken to zero width. It was relaxed on 7×5×1 k-points, and its energy is on 12×8×1. The DFT code's search for lower electronic states ran on each final structure, and included magnetic ones. HSE06, PBEsol and LDA repeated it as single points on r²SCAN's structures, at 300, 300 and 300 eV. The structures were scaled by 0.999 for PBEsol and 0.991 for LDA, which brings the pure host to that functional's own volume. HSE06 took the coarser mesh, and its energies add r²SCAN's change from that to the finer one. TASK gave band edges alone. There is no spin–orbit coupling, and no vibration or temperature. Neighbours are listed out to 3.00 Å, or to 1.22 times the nearest one's distance if that is more.", "known_errors": "Boundaries of this sort haven't been checked against measurements. Cells half as long again moved 14 faults' energies by 1.2 mJ/m² (0.5%) on average, and at most by 9 (2.5%). A search with about three times the starts changed none of 19 boundaries drawn at random. The effect of strain or of carriers hasn't been checked against measurements.", "fault_energy_mJ_per_m2": {"r2SCAN": 935, "HSE06": 886, "PBEsol": 810, "LDA": 844}, "agreement": "The methods agree on the sign. They span 125, or 14% of their mean size.", "band_edges": {"about": "These are one-electron levels of the repeated cell, with no exciton. Each shift is from the perfect crystal's edge, aligned by the atoms' potentials midway between faults, and a narrowing over the gap means that the bands overlap. r²SCAN looked for the edges at the crystal's valleys and along lines of the plane's zone, and the other functionals took its best k-points, which are in the cell's first two reciprocal vectors. A share is a level's within 4 Å of a fault's middle, where 27% of the atoms lie. A level that the fault binds weakly or repels depends on the faults' spacing. A shift away from the gap comes from the repetition, and a lone fault has none. Against 12 measured falls of an exciton's energy at stacking faults, HSE06's narrowing had a median error of 23% (0.03 eV). It was within 15% for six of seven faults in 4H-SiC and 78% too large for the (4,1) fault, and 31 to 52% too small in GaN, ZnO and GaAs. Other boundaries' levels weren't checked. Cells half as long again moved five narrowings by 0.02 eV (14%) on average, and more than doubled 3C-SiC's, which is polar.", "HSE06": {"perfect_gap_eV": 1.95, "narrowing_eV": 0.396, "last_filled_level": {"shift_eV": 0.316, "share_near_a_fault": 0.67, "k_in_the_plane": [0.0, 0.0]}, "first_empty_level": {"shift_eV": -0.08, "share_near_a_fault": 0.37, "k_in_the_plane": [0.0, 0.0]}}, "r2SCAN": {"perfect_gap_eV": 1.663, "narrowing_eV": 0.435, "last_filled_level": {"shift_eV": 0.329, "share_near_a_fault": 0.68, "k_in_the_plane": [0.0, 0.0]}, "first_empty_level": {"shift_eV": -0.106, "share_near_a_fault": 0.41, "k_in_the_plane": [0.0, 0.0]}}, "TASK": {"perfect_gap_eV": 2.318, "narrowing_eV": 0.62, "last_filled_level": {"shift_eV": 0.473, "share_near_a_fault": 0.74, "k_in_the_plane": [0.0, 0.0]}, "first_empty_level": {"shift_eV": -0.147, "share_near_a_fault": 0.49, "k_in_the_plane": [0.0, 0.0]}}, "agreement_on_the_narrowing": "The methods agree on the sign. They span 0.224, or 46% of their mean size."}, "at_the_fault_r2SCAN": {"energy_for_each_cell_of_the_plane_meV": 1330.2, "area_of_that_cell_ang2": 22.8, "on_the_coarser_mesh_mJ_per_m2": 935, "expansion_along_the_normal_ang": 0.113, "nearest_inequivalent_atoms": [{"element": "Al", "height_ang": -5.24, "neighbours_ang": "2 As at 2.471, 1 As at 2.482, 1 As at 2.491"}, {"element": "As", "height_ang": -5.21, "neighbours_ang": "2 Al at 2.471, 2 Al at 2.506"}, {"element": "As", "height_ang": -3.19, "neighbours_ang": "2 Al at 2.465, 1 Al at 2.482, 1 Al at 2.499"}, {"element": "Al", "height_ang": -3.14, "neighbours_ang": "2 As at 2.465, 1 As at 2.507, 1 As at 2.538"}, {"element": "As", "height_ang": -1.11, "neighbours_ang": "1 As at 2.494, 2 Al at 2.497, 1 Al at 2.538"}, {"element": "Al", "height_ang": -1.02, "neighbours_ang": "3 As at 2.498, 1 Al at 2.578"}]}, "perfect_crystal_r2SCAN": {"space_group": "F-43m (216)", "unstrained_cell_to_which_the_indices_refer": {"a_ang": 5.679, "b_ang": 5.679, "c_ang": 5.679, "alpha": 90.0, "beta": 90.0, "gamma": 90.0}, "bulk_modulus_at_fixed_shape_and_sites_GPa": 76, "unstrained_gap_eV": 1.81, "stress_xx_yy_zz_GPa_tension_positive": [0.8, 1.5, 4.0], "atoms": [{"element": "Al", "neighbours_ang": "2 As at 2.472, 2 As at 2.496", "bader_charge_e": 2.08}, {"element": "As", "neighbours_ang": "2 Al at 2.472, 2 Al at 2.496", "bader_charge_e": -2.08}]}, "structure_r2SCAN": {"space_group": "Pmma (51)", "cell_ang": [[4.016, 0.0, 0.0], [0.0, 5.679, 0.0], [0.0, 0.0, 62.266]], "atoms_ang": ["Al 2.008 3.063 0.921", "As 0.000 4.504 0.923", "Al 0.000 0.223 2.993", "As 2.008 1.664 2.987", "Al 2.008 3.062 5.053", "As 0.000 4.504 5.064", "Al 0.000 0.223 7.136", "As 2.008 1.664 7.116", "Al 2.008 3.062 9.178", "As 0.000 4.502 9.213", "Al 0.000 0.242 11.280", "As 2.008 1.671 11.234", "Al 2.008 2.921 13.398", "As 0.000 4.402 13.313", "As 0.000 -0.132 15.529", "Al 2.008 1.350 15.443", "As 2.008 2.599 17.608", "Al 0.000 4.028 17.562", "As 0.000 -0.232 19.628", "Al 2.008 1.208 19.663", "As 2.008 2.606 21.725", "Al 0.000 4.047 21.706", "As 0.000 -0.234 23.778", "Al 2.008 1.208 23.789", "As 2.008 2.606 25.854", "Al 0.000 4.047 25.848", "As 0.000 -0.234 27.918", "Al 2.008 1.208 27.920", "As 2.008 2.606 29.987", "Al 0.000 4.047 29.987", "As 0.000 -0.234 32.056", "Al 2.008 1.208 32.054", "As 2.008 2.606 34.120", "Al 0.000 4.047 34.126", "As 0.000 -0.234 36.197", "Al 2.008 1.208 36.186", "As 2.008 2.606 38.249", "Al 0.000 4.047 38.269", "As 0.000 -0.232 40.346", "Al 2.008 1.208 40.311", "As 2.008 2.599 42.367", "Al 0.000 4.028 42.412", "As 0.000 -0.132 44.446", "Al 2.008 1.350 44.531", "Al 2.008 2.921 46.576", "As 0.000 4.402 46.661", "Al 0.000 0.242 48.695", "As 2.008 1.671 48.741", "Al 2.008 3.062 50.796", "As 0.000 4.502 50.761", "Al 0.000 0.223 52.839", "As 2.008 1.664 52.858", "Al 2.008 3.062 54.922", "As 0.000 4.504 54.911", "Al 0.000 0.223 56.981", "As 2.008 1.664 56.987", "Al 2.008 3.063 59.053", "As 0.000 4.504 59.051", "Al 0.000 0.223 61.120", "As 2.008 1.665 61.120"]}, "run_times": ["r²SCAN relaxation of the perfect crystal, in the DFT code (2 atoms): 7 s on 8 vCPUs (AMD EPYC).", "a search of a boundary's structures on the learned potential PET-MAD (60 atoms): 44 s on 16 vCPUs (AMD EPYC).", "r²SCAN relaxation of a fault, with single points of it and of the perfect crystal, in the DFT code (60 atoms): 628 s on 16 vCPUs (AMD EPYC).", "r²SCAN relaxation of a fault under its strain or carriers, with single points of it and of the perfect crystal, in the DFT code (60 atoms): 574 s on 16 vCPUs (AMD EPYC).", "HSE06 single points on r²SCAN's structures, in the DFT code (60 atoms): 591 s on 16 vCPUs (AMD EPYC).", "PBEsol search for the perfect crystal's volume, in the DFT code (2 atoms): 4 s on 8 vCPUs (AMD EPYC).", "PBEsol single points on r²SCAN's structures, in the DFT code (60 atoms): 182 s on 16 vCPUs (Intel Xeon).", "LDA search for the perfect crystal's volume, in the DFT code (2 atoms): 10 s on 8 vCPUs (Intel Xeon).", "LDA single points on r²SCAN's structures, in the DFT code (60 atoms): 123 s on 16 vCPUs (Intel Xeon).", "TASK single points on r²SCAN's structures, in the DFT code (60 atoms): 935 s on 16 vCPUs (Intel Xeon)."]}